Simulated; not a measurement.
{"formula": "Ba3CaTi2O8", "space_group": "P-3m1", "property": "Seebeck coefficient against doping and temperature", "of": {"carriers": "holes"}, "method": {"name": "Boltzmann equation at a constant relaxation time, on r²SCAN's bands with spin–orbit coupling", "program": "The DFT code and BoltzTraP2 26.3.1", "known_error": "In our only tests with gaps over 1 eV in r²SCAN, on three oxides and TiCoSb, whose gaps reach 2.2 eV, it fell short of all 14 measured coefficients, typically by a third."}, "notes": ["BoltzTraP2 interpolated the bands from 87 k-points that symmetry leaves distinct, and misses further points near the edges by about 2 meV.", "Each mass is that of one parabolic band with as many holes and the same conductivity or Seebeck coefficient.", "The values without an axis are for grains of all orientations side by side.", "While one sign of carrier conducts, the coefficient depends on how the relaxation time changes with energy, and not on its length. The second set of values has scattering in proportion to the density of states, which in doped crystals missed measurements by more, nearly always falling short, and sometimes had the wrong sign.", "Doping only moves the Fermi level in the static crystal's bands, which is crude at 10²¹ per cm³. Phonon drag and polarons are left out, and whether the crystal can be so doped or so heated isn't calculated.", "The remaining notes are on the crystal's structure and ground state.", "In a wide-gap oxide of Ti, V, Nb, Ta, Mo or W, the gap in r²SCAN is typically 0 to 15% below the measured edge of absorption, by our tests."], "caution": "Some of these results are doubtful; see the notes after them.", "structure": {"cell": {"a": 5.973, "c": 7.56}, "sites": [["Ba", "1a", 0, 0, 0], ["Ba", "2d", "1/3", "2/3", 0.3462], ["Ca", "1b", 0, 0, 0.5], ["Ti", "2d", "1/3", "2/3", 0.79], ["O", "2d", "1/3", "2/3", 0.0252], ["O", "6i", 0.1717, 0.8283, 0.6937]], "relaxed_in": "r²SCAN", "starting_structure": "a calculated one from the Alexandria database"}, "values": {"net_doping_per_cm3": [1e+18, 1e+19, 1e+20, 1e+21], "seebeck_coefficient_microvolt_per_K": {"300 K": [788, 590, 391, 191], "600 K": [841, 642, 444, 245], "900 K": [877, 678, 480, 282]}, "seebeck_coefficient_with_scattering_by_density_of_states_microvolt_per_K": {"300 K": [770, 572, 373, 174], "600 K": [821, 623, 424, 226], "900 K": [862, 664, 466, 268]}, "seebeck_coefficient_by_axis_microvolt_per_K": {"a": {"300 K": [786, 588, 390, 190], "600 K": [840, 642, 444, 245], "900 K": [877, 679, 480, 283]}, "c": {"300 K": [792, 593, 395, 193], "600 K": [841, 642, 444, 245], "900 K": [875, 677, 478, 280]}}, "conductivity_over_relaxation_time_1e18_per_ohm_m_s": {"300 K": [0.0065, 0.065, 0.65, 6.2], "600 K": [0.0046, 0.046, 0.46, 4.4], "900 K": [0.0035, 0.035, 0.35, 3.4]}, "conductivity_over_relaxation_time_by_axis_1e18_per_ohm_m_s": {"a": {"300 K": [0.007, 0.07, 0.7, 6.7], "600 K": [0.005, 0.05, 0.49, 4.7], "900 K": [0.0038, 0.038, 0.37, 3.6]}, "c": {"300 K": [0.0056, 0.056, 0.55, 5.4], "600 K": [0.004, 0.04, 0.4, 3.8], "900 K": [0.003, 0.03, 0.3, 2.9]}}, "fermi_level_below_the_valence_band_top_eV": {"300 K": [-0.19, -0.13, -0.07, 0.0], "600 K": [-0.42, -0.3, -0.18, -0.06], "900 K": [-0.67, -0.49, -0.31, -0.13]}, "conductivity_mass_in_electron_masses": {"300 K": [4.3, 4.3, 4.3, 4.5], "600 K": [6.1, 6.1, 6.1, 6.4], "900 K": [8.0, 8.0, 8.1, 8.4]}, "seebeck_mass_in_electron_masses": {"300 K": [9.8, 9.8, 9.7, 8.9], "600 K": [7.3, 7.4, 7.3, 7.0], "900 K": [6.5, 6.5, 6.5, 6.3]}, "highest_power_factor_over_relaxation_time_1e10_W_per_m_K2_s": {"300 K": 23, "600 K": 27, "900 K": 27}, "doping_at_that_power_factor_per_cm3": {"300 K": 1e+21, "600 K": 1e+21, "900 K": 1e+21}, "seebeck_coefficient_at_that_power_factor_microvolt_per_K": {"300 K": 191, "600 K": 245, "900 K": 282}, "gap_of_these_bands_eV": 5.06}, "ground_state": {"method": "r²SCAN", "program": "dft", "energy_above_hull_meV_per_atom": 9, "magnetic_order": "none"}, "notes_on_the_results": {"notes": ["The bands have a gap of 5.06 eV, against a gap of 5.06 eV without spin–orbit coupling.", "Within 0.3 eV of their top, the valence bands have maxima at M (3 valleys), at Γ (one valley, shared by 2 bands, 0.02 eV lower), at a point near k = (0.01, 0.12, 0.12) (6 valleys, 0.14 eV lower), at Γ (one valley, 0.19 eV lower) and further off at other points. Here k is in the reciprocal axes of the conventional cell. Valleys with a barrier of under 15 meV between them count as one.", "The highest power factor is sought among the dopings of 10¹⁷ to 10²¹ per cm³ that give the coefficient the carriers' own sign, and leave the Fermi level within 0.5 eV of the gap. At 300, 600 and 900 K it is still rising at one of those limits."]}, "run_times": {"this_property": ["r²SCAN+SOC single point with band energies, 2 runs (14 atoms, 36 k-points): 10 s (bands at 31 k-points) and 46 s (bands at 88 k-points) on 16 vCPUs.", "BoltzTraP2, band interpolation and Boltzmann transport (14 atoms, 21 bands, 87 irreducible k-points): 7 s on 4 vCPUs (AMD EPYC).", "BoltzTraP2, band interpolation and search for valleys (14 atoms, 21 bands, 87 irreducible k-points): 3 s on 4 vCPUs (AMD EPYC).", "Together these used 16 vCPU-minutes."]}}